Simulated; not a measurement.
{"formula": "KPtPaSe3", "space_group": "Cmcm", "property": "band gap", "method": {"name": "HSE06, without phonons or spin–orbit coupling, but for the values that name the coupling", "program": "dft", "known_error": "In our three tests on gaps that end in an empty f level, HSE06 without spin–orbit coupling lay 0 to 1.1 eV above the measured optical gap."}, "notes": ["HSE06's band edges were sought on its k-mesh, at points where the ground state's bands lie at or near their edges, and where its own levels pointed to a narrower gap. So a place that symmetry doesn't fix is usually taken from those bands, and is only rough.", "The change that spin–orbit coupling makes to the gap is from HSE06 made self-consistent with it.", "Coordinates of k are in the reciprocal axes of the conventional cell.", "The remaining notes are on the crystal's structure and ground state.", "Few compounds of Pa have been made, so a missing competing phase is likelier than usual.", "The ground state's two gaps alone don't show whether spin–orbit coupling has inverted the bands."], "structure": {"cell": {"a": 4.045, "b": 14.624, "c": 10.287}, "sites": [["K", "4c", 0, 0.2474, 0.25], ["Pt", "4c", 0, 0.5284, 0.25], ["Pa", "4a", 0, 0, 0], ["Se", "4c", 0, 0.9229, 0.25], ["Se", "8f", 0, 0.368, 0.5535]], "relaxed_in": "r²SCAN+rVV10", "starting_structure": "a calculated one from the Alexandria database"}, "values": {"band_gap_eV": 1.28, "gap_type": "indirect, but nearly direct", "valence_top_at": "zone-boundary point k = (0, 1, 0)", "conduction_bottom_at": "near k = (0.33, 1, 0)", "least_direct_gap_eV": 1.29, "least_direct_gap_at": "zone-boundary point k = (0, 1, 0)", "band_gap_with_spin_orbit_eV": 1.14, "gap_type_with_spin_orbit": "indirect", "least_direct_gap_with_spin_orbit_eV": 1.18}, "ground_state": {"method": "r²SCAN+rVV10", "program": "dft", "energy_above_hull_meV_per_atom": 11, "band_gap_eV": 0.49, "band_gap_with_spin_orbit_eV": 0.35, "magnetic_order": "none"}, "run_times": {"this_property": ["HSE06 single point with band energies, 2 runs (12 atoms): 85 s (20 k-points, bands at 4 k-points) and 4.3 min (81 k-points, bands at 5 k-points) on 16 vCPUs.", "HSE06 single point (12 atoms, 48 k-points): 2.3 min on 16 vCPUs (Intel Xeon).", "HSE06+SOC single point with band energies (12 atoms, 48 k-points, bands at 1 k-point): 20 min on 32 vCPUs (AMD EPYC).", "Together these used 13 vCPU-hours."]}}